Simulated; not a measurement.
{"formula": "WO3", "space_group": "P-1", "property": "point defect", "of": {"defect": "Sb on W's site", "site": ["W", "2i", 0.2514, 0.5292, 0.7192]}, "method": {"name": "r²SCAN supercell at one k-point, searched from several starting structures in PBEsol, relaxed in VASP, given its energies by single points in our DFT code, corrected for its size, and set against HSE06's band edges", "program": "VASP 6.6.1 for the supercells' structures, with our DFT code for their energies, our DFT code for the band edges and the permittivity, and pydefect 0.10.1 for the correction", "known_error": "Twenty-four acceptors' levels were 0.26 eV from measured ones on average, and mostly too deep, and localised holes were up to 0.8 eV too deep; formation energies were 0.5 eV off for Schottky and Frenkel pairs, nearly all in halides, and a like calculation of neutral oxygen vacancies was 0.8 eV off. All those tests but the oxygen vacancies' had VASP's energies for the supercells, and not our DFT code's. The cells weren't relaxed again in our DFT code, which would usually change the energies only slightly. A capture's relaxation and emission peak are more sensitive to that."}, "notes": ["O₂ is taken as no richer than at 1000 K and 1 bar, and all else is at 0 K.", "Its structure at a charge of +1 isn't described here, and may differ by bonds that are broken or made. Only the nearest neighbours are listed, so longer bonds may be left out. In such a compound of W, HSE06's gap may be too wide as well as too narrow, and the levels' depths err with it. The edges' error also passes into the formation energies of charged states, and of those with a shallow or localised carrier.", "The remaining notes are on the crystal's structure and ground state.", "The gap in r²SCAN is typically 20 to 30% too narrow, by our tests."], "caution": "Some of these results are doubtful; see the notes after them.", "values": {"host_band_gap_eV": 2.97, "stable_charges": null, "transition_levels": [{"charges": "+2/+1", "above_valence_band_eV": null, "below_conduction_band_eV": null}, {"charges": "+1/0", "above_valence_band_eV": null, "below_conduction_band_eV": null}, {"charges": "0/-1", "above_valence_band_eV": null, "below_conduction_band_eV": null}], "formation_energy_with_fermi_level_at_valence_band_top_eV": {"+2": null, "+1": null, "0": 2.06, "-1": 2.98}, "formation_energy_with_fermi_level_in_mid_gap_eV": 1.49, "growth_for_these_energies": {"favours_the_defect": "most", "chemical_potentials_from_elements_at_0_K_eV": {"Sb": -2.3, "W": -5.95}, "in_equilibrium_with": ["O₂ gas at 1000 K and 1 bar", "solid SbO₂ from the Materials Project"]}, "unpaired_electrons": {"+2": null, "+1": 0, "0": 1, "-1": 0}, "capture_of_a_carrier": {"charge_before": 0, "captures": "electron", "zero_phonon_line_eV": 2.05, "relaxation_energy_eV": 1.11, "mean_phonon_energy_meV": 53, "huang_rhys_factor": 21.2, "classical_barrier_to_nonradiative_capture_eV": 0.2, "emission_peak_if_radiative_eV": 0.94, "emission_width_at_300_K_eV": 0.65}}, "structure": {"cell": {"a": 7.361, "b": 7.525, "c": 7.734, "alpha": 89.02, "beta": 89.31, "gamma": 89.33}, "sites": [["W", "2i", 0.2429, 0.022, 0.284], ["W", "2i", 0.2488, 0.5244, 0.2167], ["W", "2i", 0.2514, 0.5292, 0.7192], ["W", "2i", 0.257, 0.0267, 0.7815], ["O", "2i", -0.0001, 0.9667, 0.2828], ["O", "2i", 0.0019, 0.4663, 0.7805], ["O", "2i", 0.2178, 0.5351, 0.4947], ["O", "2i", 0.2154, 0.0342, 1.0052], ["O", "2i", 0.2169, 0.2586, 0.276], ["O", "2i", 0.214, 0.7588, 0.7693], ["O", "2i", 0.2855, 0.7589, 0.2246], ["O", "2i", 0.2835, 0.2585, 0.731], ["O", "2i", 0.2823, 0.488, 0.9947], ["O", "2i", 0.2843, 0.9871, 0.5054], ["O", "2i", 0.4979, 0.4655, 0.282], ["O", "2i", 0.4996, 0.0331, 0.2153]], "relaxed_in": "r²SCAN", "starting_structure": "a measured one from the Crystallography Open Database"}, "ground_state": {"method": "r²SCAN", "program": "our DFT code", "energy_above_hull_meV_per_atom": 0, "magnetic_order": "none"}, "notes_on_the_results": {"notes": ["Charges from +3 to −1 were calculated, in a supercell of 64 atoms whose images lie 10.5 Å apart. There, at one mean-value k-point, away from Γ, VASP relaxed 15 defect structures with PBEsol, and then, with r²SCAN, the best at each charge that the defect held. A relaxation stops, often at its first step in the second functional, once it is predicted to gain under 4 meV more in the first or 8 meV in the second, and that gain is counted. One that runs out of steps may have up to 50 meV left. The size correction (after Kumagai and Oba) uses a static permittivity of 11 to 79 by axis. Of three sites it is on the one that is lowest at a charge of −1, by 0.01 and 0.04 eV in PBEsol. Its other charges were started only there, and on another site its levels may differ. Of the four sites that W has, only three were calculated.", "Aligned by the mean electrostatic potential, HSE06's valence-band top lies 0.68 eV below r²SCAN's, and its conduction-band bottom 0.29 eV above r²SCAN's, whose gap is 2.00 eV with the supercell's settings. These values leave out spin–orbit coupling, which narrows the ground state's gap by 0.05 eV. Unless it is said below, a deep level stays put while those edges move, so its depth changes by that edge's shift.", "The formation energies and levels are from single points in our DFT code with r²SCAN, at the same k-point, on the structures that VASP relaxed: the perfect cell's and the defect's at charges of +3, +2, +1 and −1, and also as the trapped hole distorts it. The elements' energies are our DFT code's too, as the chemical potentials are. The structures, the spins, the orbitals that decide which states count and the relaxation that follows a capture are VASP's. So are r²SCAN's own gap and band edges above, and the energy by which the perfect crystal traps a carrier, which therefore compares only roughly with the energies here.", "At the level (0/−1) the hole is localised on a single O (one with 1 Sb and 1 W neighbours). Its energy is taken from the orbital that it empties, in the distorted cell with that orbital filled, since r²SCAN would spread it out, and moves with the valence-band top from r²SCAN to HSE06.", "At a charge of −1, it has 6 O at 1.92 to 2.09 Å, where W had 6 O at 1.76 to 2.16 Å. At a charge of +2, with one unpaired electron and 87% of the atoms' spin on two O, it has 6 O at 1.89 to 2.13 Å, where W had 5 O at 1.76 to 2.05 Å, and lies 0.6 Å off the site, and one O atom has moved 1.3 Å off its site. At a charge of 0 the defect has the localised hole. 79% of its orbital is on one O. The O's bond to Sb, of 1.92 Å, lengthens by 0.05 Å, and its bond to W, of 1.95 Å, lengthens by 0.26 Å. The O moves 0.19 Å relative to those neighbours.", "At a charge of 0 the defect can capture an electron from the conduction-band bottom, which frees 2.05 eV. The atoms then move, by 3.2 amu^½ Å in mass-weighted distance, and give 1.11 eV to phonons, so the emission peaks at 0.94 eV. Of that relaxation, 0.34 eV is the correction for the cell's size, mostly for the ions' polarisation beyond it. The motion and its forces are only those within the cell. By the forces that set off that motion, the phonons' mean energy is 53 meV, and so the Huang–Rhys factor is 21. That makes the band 0.57 eV wide at half its height in the cold, and 0.65 eV at 300 K. The two states' parabolas cross 0.20 eV up, which is the classical barrier to capture without light. Any error in HSE06's gap passes into these energies. Stiff modes rule the phonons' mean energy, so the Huang–Rhys factor is a lower bound. In our tests in GaN, this method's emission peaks were 0.15 to 0.9 eV too low.", "The closed shell at a charge of +1 came out unstable beside a stable open one, from whose structure it wasn't started. So a lower form or spin of it may have been missed, and its energy and levels aren't settled. By this method a hole also traps itself in the perfect crystal, by 0.35 eV, so no more than the rest of its depth binds it to the defect.", "These numbers aren't settled, and are only for information. With the Fermi level at the valence-band top, the formation energy came out at 1.55 eV at a charge of +1.", "With two or more holes, this defect may have a lower structure than the search found, since two O atoms can then bond, and not every pair was tried. So the values that this is likeliest to change aren't given, and the others are for the structures that were found."]}, "run_times": {"this_property": ["Our DFT code, r²SCAN single point, 7 runs: from 16 s to 47 s (both of those: 64 atoms, 1 k-point, charged cell) on 4 vCPUs (Intel Xeon), summing to 3.1 min.", "Our DFT code, HSE06 single point (32 atoms, 3×3×3 k-mesh): 2.1 min on 32 vCPUs (AMD EPYC).", "Our DFT code, r²SCAN single point with band energies (32 atoms, 48 k-points, bands at 4 k-points): 31 s on 16 vCPUs (Intel Xeon).", "Our DFT code, r²SCAN single point with band energies (32 atoms, 48 k-points, bands at 12 k-points): 3.9 min on 4 vCPUs (Intel Xeon).", "Our DFT code, r²SCAN DFPT Γ-point phonons, permittivity and Born charges with their ground state (32 atoms, 36 k-points, further k-points of its own for the field's response): 4.0 min on 16 vCPUs (AMD EPYC).", "pydefect, finite-size charge corrections, 26 runs: 1 to 3 s each on 4 vCPUs, summing to 60 s.", "Its runs, timed or not, include those on the perfect crystal, and any on an element, but not those behind its hull of competing phases."]}}